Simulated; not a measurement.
{"formula": "BaSrGa2", "space_group": "P4/mmm", "property": "Bader charges", "method": {"name": "r²SCAN, with Bader's analysis of the density", "program": "our DFT code", "known_error": "In our tests on over 100 crystals, our DFT code's and VASP's mean charges of an element differed by 0.01 e in the median, and by about 0.3 e at most, in perchlorates, where our DFT code's match a calculation with all the electrons."}, "notes": ["A Bader charge is not an oxidation state: in a salt it's usually smaller, and in an alloy it also counts how the atoms share the space.", "Our own script averages the atoms' charges, and gives any maximum of the density on a bond between two like atoms of a non-metal or metalloid to those atoms.", "Electrons between the atoms, as in an electride, count as an atom's unless the density has a maximum there."], "structure": {"cell": {"a": 4.018, "c": 7.817}, "sites": [["Ba", "1a", 0, 0, 0], ["Sr", "1b", 0, 0, 0.5], ["Ga", "2h", 0.5, 0.5, 0.2884]], "relaxed_in": "r²SCAN", "starting_structure": "a calculated one from the Alexandria database"}, "values": {"mean_charges_e": {"Ba": 1.12, "Sr": 1.26, "Ga": -1.19}, "mean_basin_volumes_Å3": {"Ba": 30.7, "Sr": 20.5, "Ga": 37.5}}, "ground_state": {"method": "r²SCAN", "program": "our DFT code", "energy_above_hull_meV_per_atom": 113, "magnetic_order": "none"}, "notes_on_the_results": {"notes": ["The remaining notes are on the crystal's structure and ground state.", "Another structure of this formula, one from Alexandria in space group Amm2, lies 67 meV per atom below the crystal."]}, "run_times": {"this_property": ["Our DFT code, r²SCAN single point with Bader charges (4 atoms, 1,690 k-points): 23 s on 4 vCPUs (Intel Xeon)."]}}